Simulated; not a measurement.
{"formula": "Ni3Au2Sn2", "space_group": "R-3m", "property": "relaxed structure and formation energy", "method": {"name": "r²SCAN", "program": "dft", "known_error": "On alloys and other crystals with few anions or none in our tests, it missed measured formation enthalpies by 0.05 eV per atom and volumes by 1.5% on average. Its competing phases and elements may have used any of our builds. Put on one zero, their energies agreed within 0.13 meV per atom in nine of ten, but about one magnetic run in fifty ended in another state."}, "notes": ["A learned potential took the relaxation's first steps, and DFT finished it. No distortion of lower symmetry was looked for, except any that an order of spins or orbitals brings, so the crystal may be unstable against one.", "The values with spin–orbit coupling rest on a further run, with no atom moved. All the others leave it out.", "The hull is built from a list of measured and predicted phases of these elements, in the same method. Most of those were relaxed by a learned potential and then loosely by DFT, which in a few left the potential's cell as it was.", "In our tests the cohesive energies of 22 transition metals missed by 0.4 eV per atom on average, and a compound carries its elements' errors in proportion.", "The states at the Fermi level are averaged over about 0.1 eV.", "A label such as Ni1 counts that element's sites, in the structure's order.", "The formation energy is relative to ferromagnetic fcc Ni, fcc Au and grey Sn.", "Our list of phases has no other structure of this formula, so none was compared.", "r²SCAN puts grey tin, the reference for Sn, about 0.1 eV per atom too far below white tin, the metal (against the real difference in Mehl et al., arXiv:2010.07168). So a metal's formation energy can be about 0.1 eV too high for each Sn atom, as our fit to measured intermetallics also finds, with a wide scatter. That changes its energy above the hull only where elemental Sn is a competing phase."], "values": {"formation_energy_eV_per_atom": -0.051, "energy_above_hull_meV_per_atom": 103, "cohesive_energy_eV_per_atom": 3.95, "band_gap_eV": 0.0, "states_at_fermi_level_per_eV_per_atom": 0.45, "unenhanced_sommerfeld_coefficient_mJ_per_K2_per_mol_of_atoms": 1.06, "density_g_per_cm3": 12.2, "volume_Å3_per_atom": 15.7, "magnetic_order": "none", "formation_energy_with_spin_orbit_eV_per_atom": -0.056, "band_gap_with_spin_orbit_eV": 0.0, "states_at_fermi_level_with_spin_orbit_per_eV_per_atom": 0.45, "dimensions_of_bonding": 3, "is_polar": false, "nearest_neighbours_Å": {"Ni–Sn": 2.5, "Ni–Au": 2.7}, "neighbours": {"Ni1": "2 Au at 2.70 Å, 6 Sn at 2.77 Å and 6 Ni at 2.86 Å", "Ni2": "4 Sn (3 at 2.50 and 1 at 2.62 Å), 4 Au (1 at 2.70 and 3 at 2.81 Å) and 3 Ni at 2.86 Å", "Au": "5 Ni (2 at 2.70 and 3 at 2.81 Å), 3 Au at 2.86 Å and 3 Sn at 2.90 Å", "Sn": "7 Ni (3 at 2.50, 1 at 2.62 and 3 at 2.77 Å) and 3 Au at 2.90 Å"}, "shortest_distances_of_other_pairs_Å": {"Sn–Sn": 3.47}, "lowest_mixture_of_other_formulas": [{"formula": "Ni3Sn2", "space_group": "Pnma", "share_of_atoms": 0.714, "formation_energy_eV_per_atom": -0.215, "structure_is_from": "the Materials Project"}, {"formula": "Au", "share_of_atoms": 0.286}], "energy_above_that_mixture_meV_per_atom": 103}, "structure": {"cell": {"a": 4.318, "c": 20.423}, "sites": [["Ni", "3a", 0, 0, 0], ["Ni", "6c", 0, 0, 0.2643], ["Au", "6c", 0, 0, 0.1321], ["Sn", "6c", 0, 0, 0.3925]], "relaxed_in": "r²SCAN", "before_relaxation": {"source": "a calculated one from the Alexandria database", "space_group": "R-3m", "cell": {"a": 4.377, "c": 20.627}, "sites": [["Ni", "3a", 0, 0, 0], ["Ni", "6c", 0, 0, 0.2642], ["Au", "6c", 0, 0, 0.1321], ["Sn", "6c", 0, 0, 0.3927]]}}, "notes_on_the_results": {"notes": ["No lower state came from starting with parallel or opposed spins."]}, "run_times": {"relaxation_and_ground_state": ["The learned potential PET-OMat, first guess at the structure, which DFT may not use (7 atoms): 10 s on 4 vCPUs (AMD EPYC).", "r²SCAN single point, 10 runs: from 6 s (7 atoms, 320 k-points, light settings) to 22 s (7 atoms, 864 k-points) on 4 vCPUs, summing to 2.0 min.", "r²SCAN single point, 2 runs (14 atoms, 160 k-points, spin-polarised, light settings): 20 to 24 s each on 16 vCPUs (Intel Xeon).", "r²SCAN relaxation (7 atoms, 392 k-points, 5 steps): 22 s on 4 vCPUs (Intel Xeon).", "r²SCAN relaxation (7 atoms, 864 k-points, 4 steps): 8 s on 16 vCPUs (AMD EPYC).", "r²SCAN single point with band energies (7 atoms, 500 k-points, bands at 213 k-points): 19 s on 4 vCPUs (AMD EPYC).", "r²SCAN single point with density of states (7 atoms, 196 k-points, 1,568-point k-mesh for the density of states): 14 s on 4 vCPUs (AMD EPYC).", "r²SCAN+SOC single point with density of states (7 atoms, 196 k-points, 1,568-point k-mesh for the density of states): 12 s on 16 vCPUs (AMD EPYC).", "Together these used 29 vCPU-minutes."]}}